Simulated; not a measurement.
{"property": "adsorption energy", "adsorbate": "CO", "adsorbate_name": "carbon monoxide", "adsorbate_formula": "CO", "surface": "bare Ag(111)", "series": ["Adsorption of CO on the close-packed faces of bare metals, changing the metal"], "definition": "The energy of the slab with one adsorbate, less those of the relaxed clean slab and the free adsorbate, so that a negative one means binding. It has no zero-point, thermal or spin–orbit term.", "method": "Plane-wave PAW DFT, with a dipole correction and Gaussian smearing of 0.2 eV, extrapolated to none. r²SCAN+rVV10 relaxed the slabs at a cutoff of 570 eV with a shifted 2×2 mesh, and their energies are single points with a shifted 4×4 mesh. rev-vdW-DF2, vdW-DF2 and RPBE each relaxed the lowest structure and its references again, with no search of its own (so a looser form may be lower in it) and with the slab scaled to its own lattice, at 510 eV (570 for vdW-DF2). The free adsorbate is in a box, at Γ with 0.01 eV of smearing. The DFT code's cutoffs are the middle of a smooth edge, and its single points have its search for lower electronic states. The slab's runs have no spin.", "slab": "The slab was cut from the bulk crystal, with 4 atomic layers. The lowest 2 are held at the bulk's places. Its cell has 64 Ag, and one adsorbate on one side, which is 0.87 per nm².", "search": "The learned potential PET-MAD with D3 and another learned potential proposed poses from 208 starts and 24 further moves. DFT took a few steps in 10 trials, and went on to relax 4. The search was for the whole molecule, and didn't look for its reactions, whose products may lie much lower. Starts were put in contact, so a barrier may lie between the gas and a structure here.", "known_errors": "Against 21 measured energies of atoms, CH₃, CO and NO on late transition metals, most at a higher coverage than ours, r²SCAN+rVV10 failed our check. It missed them by 0.55 eV on average (23% of their mean), always binding too strongly, and changes between like cases by 0.14 eV (38%). The other methods' errors in the energies were 20% in rev-vdW-DF2, 8% in vdW-DF2 and 8% in RPBE. For CO and NO alone r²SCAN+rVV10's error was 51%, and it put CO on another site on 4 of 5 metals where it is measured on top. Against the RPA on its own structures, on Cu, Ru, Mo and TiN, r²SCAN+rVV10 bound molecules more strongly by 0.42 eV on average (44%, in 38 cases), and atoms and radicals by 0.45 eV (12%, in 17). rev-vdW-DF2 did so by 21% and 13%. In 70 random cases, two searches that were at least as thorough as this one differed by over 0.05 eV in five (by up to 1.2 eV, or about 50%), and in a sixth only one of them found a minimum with the molecule whole. So a lower structure is missed in a few per cent or more. In 25 cases, 1.3 to 2 times the area moved the energy by 0.02 eV on average (1%), and 0.19 at most. On ten metallic faces two more held layers moved CO's and O's energies by 0.06 eV on average (2%), and by 0.13 at most.", "adsorption_energy_eV": {"r²SCAN+rVV10": -0.37, "rev-vdW-DF2": -0.29, "vdW-DF2": -0.11, "RPBE": 0.04}, "agreement": "The functionals disagree on the sign, which is negative only in r²SCAN+rVV10, rev-vdW-DF2 and vdW-DF2. They span 0.41 eV, or 111% of r²SCAN+rVV10's value.", "in_r²SCAN+rVV10": {"geometry": {"about": "A bond here is a distance within 0.4 Å of the sum of two covalent radii, or 0.3 Å with H.", "binding": "Its C is bonded to 1 Ag of the surface.", "bonds_to_the_surface": {"adsorbate C to surface Ag": {"ang": [2.13], "bond_index_ICOBI": [0.3]}}, "height_of_its_lowest_C_over_the_outermost_Ag_ang": 2.18, "its_most_changed_bonds_free_and_adsorbed_ang": {"C–O": [[1.126, 1.132]]}, "largest_move_in_the_slab_but_for_H_ang": {"Ag": 0.04}, "shortest_distance_to_its_periodic_images_ang": 11.53}, "parts_of_the_energy_eV": {"straining_the_slab": 0.02, "straining_the_adsorbate": 0.0, "joining_the_two_in_those_shapes": -0.39}, "rVV10's_term_within_the_whole_eV": -0.15, "bader_charges_e": {"net_on_the_adsorbate's_atoms": -0.08, "at_its_closest_bonds_before_and_after": {"adsorbate C": [1.21, 1.09], "surface Ag": [-0.02, 0.12]}}, "dipole_of_the_free_adsorbate_debye": 0.18, "work_function_clean_and_covered_eV": [4.51, 4.4], "d_band_centre_of_the_clean_site_from_the_fermi_level_eV": {"Ag": -4.39}, "vibrations": {"about": "Harmonic and unscaled. The slab is fixed. Modes against the surface are rough, and those under 100 cm⁻¹ aren't listed.", "free_per_cm": [2196], "adsorbed_per_cm": [2107, 209, 176, 167], "change_of_zero_point_energy_on_adsorption_eV": 0.03}, "other_relaxed_structures": [{"binding": "Its C is bonded to 2 Ag of the surface.", "closest_bonds": ["adsorbate C to surface Ag, 2.27 Å", "adsorbate C to surface Ag, 2.27 Å"], "energy_from_the_same_zero_eV": -0.32}], "structure": {"about": "In Å, from the slab's nearest atom, with z along the outward normal.", "cell_ang": [[11.53, 0.0, 0.0], [-5.765, 9.985, 0.0], [0.0, 0.0, 24.0]], "adsorbate": ["C 0.00 0.00 2.13", "O -0.01 0.00 3.27"], "nearest_atoms_of_the_slab": ["Ag 0.00 0.00 0.00", "Ag -1.45 2.52 -0.06", "Ag 1.45 2.52 -0.06", "Ag -2.91 0.00 -0.06", "Ag -1.46 -2.52 -0.06", "Ag 2.91 0.00 -0.06", "Ag 1.45 -2.52 -0.06", "Ag -1.43 0.82 -2.37", "Ag 1.43 0.83 -2.37", "Ag 0.00 -1.65 -2.37"]}}, "as_the_other_functionals_relaxed_it": {"rev-vdW-DF2": {"lattice_longer_by_percent": 0.8, "bond_from_its_C_to_Ag_ang": 2.14}, "vdW-DF2": {"lattice_longer_by_percent": 6.2, "binding": "No atom of it is within bonding distance of the surface, and it has no ordinary hydrogen bond.", "distance_from_its_C_to_Ag_ang": 3.18}, "RPBE": {"lattice_longer_by_percent": 3.3, "bond_from_its_C_to_Ag_ang": 2.2}}, "orbital_levels_from_the_vacuum_eV": {"about": "An empty level within 1.2 eV of the vacuum is left out.", "r²SCAN+rVV10": {"free_adsorbate": {"highest_filled": -9.43, "lowest_empty": -1.61}}}, "runs_below": "They are those on the slab with its adsorbate, and any that ran out of memory. The references' had like inputs, and are left out with their warnings. The first steps were stopped after six on purpose, which the DFT code can call a failure.", "run_times": ["relaxations with a learned potential, and not DFT (66 atoms): 18 s on one shared H100.", "search for poses with the learned potential PET-MAD-S 1.6.0 and D3 (66 atoms): 671 s on 16 vCPUs (AMD EPYC).", "r²SCAN+rVV10 first steps from several poses in the DFT code, 3 runs (66 atoms): 528 to 1,326 s each on 8 vCPUs (AMD EPYC, Intel Xeon).", "r²SCAN+rVV10 relaxation, 2 runs (66 atoms): 243 to 258 s each on 8 vCPUs (AMD EPYC).", "r²SCAN+rVV10 forces at displaced structures, for vibrations, in the DFT code (66 atoms): 1,129 s on 8 vCPUs (Intel Xeon).", "r²SCAN+rVV10 single point, 2 runs (66 atoms): 634 to 767 s each on 16 vCPUs (AMD EPYC, Intel Xeon).", "rev-vdW-DF2 relaxation (66 atoms): 131 s on 8 vCPUs (Intel Xeon).", "rev-vdW-DF2 single point (66 atoms): 88 s on 16 vCPUs (AMD EPYC).", "vdW-DF2 relaxation (66 atoms): 610 s on 8 vCPUs (AMD EPYC).", "vdW-DF2 single point (66 atoms): 257 s on 16 vCPUs (Intel Xeon).", "RPBE relaxation (66 atoms): 237 s on 8 vCPUs (Intel Xeon).", "RPBE single point (66 atoms): 148 s on 16 vCPUs (Intel Xeon)."]}